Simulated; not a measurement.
{"formula": "Li4HfS4", "space_group": "C2/m", "property": "relaxed structure and formation energy", "method": {"name": "r²SCAN", "program": "dft", "known_error": "On compounds other than oxides and halides in our tests, it missed measured formation enthalpies by 0.06 eV per atom and volumes by 1.6% on average. Its competing phases and elements may have used any of our builds. Put on one zero, their energies agreed within 0.13 meV per atom in nine of ten, but about one magnetic run in fifty ended in another state."}, "notes": ["A learned potential took the relaxation's first steps, and DFT finished it. No distortion of lower symmetry was looked for, except any that an order of spins or orbitals brings, so the crystal may be unstable against one.", "The values with spin–orbit coupling rest on a further run, with no atom moved. All the others leave it out.", "The hull is built from a list of measured and predicted phases of these elements, in the same method. Most of those were relaxed by a learned potential and then loosely by DFT, which in a few left the potential's cell as it was.", "In our tests the cohesive energies of 22 transition metals missed by 0.4 eV per atom on average, and a compound carries its elements' errors in proportion.", "A label such as Li1 counts that element's sites, in the structure's order.", "The formation energy is relative to bcc Li, hcp Hf and orthorhombic S₈.", "Our list of phases has no other structure of this formula, so none was compared.", "The gap in r²SCAN is typically 20 to 30% too narrow, by our tests."], "values": {"formation_energy_eV_per_atom": -1.621, "energy_above_hull_meV_per_atom": 42, "cohesive_energy_eV_per_atom": 4.34, "band_gap_eV": 1.77, "gap_is_direct": true, "least_direct_gap_eV": 1.77, "density_g_per_cm3": 3.24, "volume_Å3_per_atom": 19.05, "magnetic_order": "none", "formation_energy_with_spin_orbit_eV_per_atom": -1.62, "band_gap_with_spin_orbit_eV": 1.77, "least_direct_gap_with_spin_orbit_eV": 1.77, "dimensions_of_bonding": 3, "is_polar": false, "nearest_neighbours_Å": {"Li–S": 2.4, "Hf–S": 2.54}, "neighbours": {"Li1": "5 S (1 at 2.47, 2 at 2.48 and 2 at 2.77 Å) [LiS₅ square pyramid]", "Li2": "4 S (3 at 2.40 and 1 at 2.43 Å) [LiS₄, with angles of 98, 101, 108 and 138°]", "Hf": "6 S (2 at 2.54 and 4 at 2.58 Å) [HfS₆ octahedron]", "S1": "5 Li (2 at 2.40, 1 at 2.43 and 2 at 2.48 Å) and 1 Hf at 2.54 Å", "S2": "4 Li (1 at 2.40, 1 at 2.47 and 2 at 2.77 Å) and 2 Hf at 2.58 Å"}, "shortest_distances_of_other_pairs_Å": {"Li–Li": 2.84, "Li–Hf": 3.37, "Hf–Hf": 3.71}, "lowest_mixture_of_other_formulas": [{"formula": "Li2HfS3", "space_group": "C2/m", "share_of_atoms": 0.667, "formation_energy_eV_per_atom": -1.739, "structure_is_from": "Alexandria"}, {"formula": "Li2S", "space_group": "Fm-3m", "share_of_atoms": 0.333, "formation_energy_eV_per_atom": -1.511, "structure_is_from": "the Materials Project"}], "energy_above_that_mixture_meV_per_atom": 42}, "structure": {"cell": {"a": 12.432, "b": 3.709, "c": 9.191, "beta": 125.97}, "sites": [["Li", "4i", 0.2073, 0, 0.8165], ["Li", "4i", 0.3495, 0, 0.6226], ["Hf", "2a", 0, 0, 0], ["S", "4i", 0.229, 0, 0.2976], ["S", "4i", 0.424, 0, 0.116]], "relaxed_in": "r²SCAN", "before_relaxation": {"source": "a calculated one from the Alexandria database", "space_group": "C2/m", "cell": {"a": 12.48, "b": 3.717, "c": 9.177, "beta": 125.5}, "sites": [["Li", "4i", 0.2094, 0, 0.8203], ["Li", "4i", 0.3503, 0, 0.6225], ["Hf", "2a", 0, 0, 0], ["S", "4i", 0.2277, 0, 0.2957], ["S", "4i", 0.4245, 0, 0.1178]]}}, "notes_on_the_results": {"notes": ["Through its 5 S, Li1 shares edges with 5 Li and 3 Hf, and corners with 7 Li (Li–S–Li 106 to 174°) and 2 Hf. Through its 4 S, Li2 shares edges with 3 Li and 2 Hf, and corners with 9 Li (Li–S–Li 101 to 174°) and 1 Hf. Through its 6 S, Hf shares edges with 10 Li and 2 Hf, and corners with 6 Li.", "The relaxed crystal is itself among the listed phases, one from Alexandria.", "No moments survive from a start with parallel spins.", "The band gap is direct, at the zone-boundary point k = (1, 0, −0.5). Here k is in the reciprocal axes of the conventional cell."]}, "run_times": {"relaxation_and_ground_state": ["The learned potential PET-MAD, first guess at the structure, which DFT may not use (9 atoms): 14 s on 4 vCPUs (Intel Xeon).", "r²SCAN single point, 3 runs (9 atoms): from 4 s (40 k-points) to 12 s (240 k-points) on 4 vCPUs (Intel Xeon), summing to 26 s.", "r²SCAN relaxation (9 atoms, 60 k-points, 5 steps): 10 s on 4 vCPUs (Intel Xeon).", "r²SCAN single point with band energies, 3 runs (9 atoms, 60 k-points): from 5 s (bands at 10 k-points) to 10 s (bands at 116 k-points) on 4 vCPUs (Intel Xeon), summing to 21 s.", "r²SCAN+SOC single point with band energies (9 atoms, 40 k-points, bands at 10 k-points): 4 s on 16 vCPUs (Intel Xeon).", "Together these used 5.8 vCPU-minutes."]}}